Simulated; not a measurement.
{"formula": "LiTl3S2", "space_group": "C2/m", "property": "effective masses", "method": {"name": "r²SCAN+rVV10 without spin–orbit coupling or phonons, as the bare bands' conductivity masses, averaged over each edge's carriers at 300 K", "program": "The DFT code and BoltzTraP2 26.3.1", "known_error": "In our tests against HSE06 with spin–orbit coupling, r²SCAN's mean masses were 8% off for the electrons of 12 semiconductors and 13% off for the holes of nine, which were mostly too light."}, "notes": ["A carrier's mass is the harmonic mean over directions.", "The distance to the next band is the least at one k-point, among the states within 0.1 eV of the edge.", "Spin–orbit coupling on its heavy atoms can change the masses markedly.", "Coordinates of k are in the reciprocal axes of the conventional cell.", "The remaining notes are on the crystal's structure and ground state.", "The gap in r²SCAN+rVV10 is typically 20 to 30% too narrow, by our tests."], "structure": {"cell": {"a": 16.929, "b": 3.963, "c": 11.296, "beta": 122.8}, "sites": [["Li", "4i", 0.0731, 0, 0.1519], ["Tl", "4i", 0.1494, 0, 0.5052], ["Tl", "4i", 0.2696, 0, 0.8664], ["Tl", "4i", 0.4484, 0, 0.2608], ["S", "4i", 0.0962, 0, 0.9534], ["S", "4i", 0.3552, 0, 0.6894]], "relaxed_in": "r²SCAN+rVV10", "starting_structure": "a calculated one from the Alexandria database"}, "values": {"electron_mass_mₑ": 0.52, "electron_masses_by_direction_mₑ": {"at 17° from the normal to the bc plane": 0.29, "at 17° from c": 0.71, "along b": 1.1}, "electron_mass_within_layers_mₑ": 0.51, "electron_density_of_states_mass_mₑ": 1.4, "effective_density_of_conduction_states_at_300_K_per_cm3": 4e+19, "conduction_bottom_at": "near k = (0.54, 0.45, −0.52)", "distance_to_the_next_conduction_band_eV": 0.7, "hole_mass_mₑ": 1.2, "hole_masses_by_direction_mₑ": {"at 14° from c": 0.59, "at 14° from the normal to the bc plane": 1.9, "along b": 3.9}, "hole_mass_within_layers_mₑ": 1.9, "hole_density_of_states_mass_mₑ": 2.9, "effective_density_of_valence_states_at_300_K_per_cm3": 1.2e+20, "valence_top_at": "near k = (0.78, 0.06, −0.1)", "distance_to_the_next_valence_band_eV": 0.19}, "ground_state": {"method": "r²SCAN+rVV10", "program": "dft", "energy_above_hull_meV_per_atom": 36, "magnetic_order": "none"}, "run_times": {"this_property": ["r²SCAN+rVV10 single point with band energies, 6 runs (12 atoms, 36 k-points): from 8 s (bands at 128 k-points) to 24 s (bands at 320 k-points) on 16 vCPUs (Intel Xeon), summing to 90 s.", "r²SCAN+rVV10 single point with band energies (12 atoms, 36 k-points, bands at 2 k-points): 5 s on 4 vCPUs (AMD EPYC).", "BoltzTraP2, band interpolation and Boltzmann transport (12 atoms, 5 bands, 669 irreducible k-points): 31 s on 4 vCPUs (AMD EPYC).", "Together these used 26 vCPU-minutes."]}}